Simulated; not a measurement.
{"material": "amorphous Sn₅₉Mg₂₁Si₂₀ oxide", "family": "amorphous oxide semiconductors", "design": {"base": "Sn", "second": "Mg", "second_percent": 21, "third": "Si", "third_percent": 20, "fourth": null, "fourth_percent": 0}, "nominal_atomic_percent": {"Mg": 7.53, "O": 64.16, "Si": 7.17, "Sn": 21.15}, "method": "One cell of this glass, which learned potentials quenched from the melt and DFT then relaxed. One cell's values scatter about the glass's. Springs kept the hot anions from pairing. So fast a quench leaves more disorder than a real glass has, and the composition may really crystallise or unmix. VASP then calculated the cells in r²SCAN+rVV10 at one k-point, without spin. A cell counts as relaxed if no force is over 0.15 eV/Å. A learned potential proposes how the ions follow a strain or a field, and directions in which it slides are pinned. That can leave one cell's modulus a fifth too high. The moduli are Voigt's averages, an upper bound. Neighbours are counted within 1.32 times the cation's usual distance to its three nearest anions, and their means are over the cations. The mean bond length averages each kind of bond's median. The formation energy is from the elements' crystals and molecules, whose runs had their own cutoff and k-meshes, with no correction. The electrons' responses are plain r²SCAN's. The spectrum is of independent electrons on a finer mesh, with the empty bands raised by HSE06's shift. Tauc's line is fitted where α is 30,000 to 200,000 per cm, and no gap is given where it ends well below the cells' lowest transitions. The index is at 633 nm, from ε∞ in a finite field, with that spectrum's dispersion.", "check_against_measurements": {"summary": "Against measurements on dense films and bulk glasses of oxides and oxynitrides, this method's mean error, and its root-mean-square error in a change, were: density 1% low and 5% (45 cases); Young's modulus 18% low and 21% (29 cases); index 1% high and 3% (34 cases); dielectric constant κ 3% low and 37% (76 cases); Tauc gap 13% low and 23% (31 cases, and 1 with no value). Over amorphous materials of all sorts, they were 1% high and 2% for 50 bond lengths, and 1% high and 13% for 53 coordination numbers. No formation energy or thermal conductivity was compared.", "properties": {"density": {"bar": "met", "least_change_taken_as_resolved": "12%"}, "Young's modulus": {"bar": "missed, with an error in a change of 21% (23% among films), against a bar of 11% and 64% for predicting no change", "least_change_taken_as_resolved": "26%"}, "refractive index": {"bar": "missed, with an error in a change of 4.1% among films, against a bar of 3.5% and 19% for predicting no change", "least_change_taken_as_resolved": "7%"}, "dielectric constant κ": {"bar": "missed, with an error in a change of 37% (45% among films), against a bar of 15% and 90% for predicting no change", "least_change_taken_as_resolved": "57%"}, "mean bond length": {"bar": "missed, with an error in a change of 2.7% among films, against a bar of 2% and 22% for predicting no change", "least_change_taken_as_resolved": "4%"}, "mean coordination number": {"bar": "missed, with an error in a change of 13% (15% among films), against a bar of 10% and 69% for predicting no change", "least_change_taken_as_resolved": "17%"}}}, "atoms_in_the_cell": {"Mg": 7, "O": 63, "Si": 7, "Sn": 21}, "density_g_per_cm3": 5.114, "youngs_modulus_gpa": 88.352, "mean_coordination": 5.343, "mean_bond_length_angstrom": 1.993, "formation_energy_ev_per_atom": -2.147, "static_dielectric_constant": 11.778, "refractive_index": 1.88, "tauc_gap_ev": 3.068, "bulk_modulus_gpa": 86.117, "shear_modulus_gpa": 33.24, "electronic_dielectric_constant": 3.41, "hse06_gap_between_levels_at_gamma_ev": 3.0, "failures": [], "structure_from_the_learned_potential": {"cubic_cell_side_angstrom": 10.835, "positions_angstrom": {"Mg": [[9.227, 9.804, 5.628], [3.091, 4.869, 7.881], [2.395, 3.68, 0.516], [6.733, 8.726, 8.843], [1.72, 1.081, 2.902], [3.593, 1.735, 5.965], [4.509, 2.687, 9.44]], "O": [[4.515, 6.127, 6.771], [0.762, 2.898, 4.171], [3.244, 9.713, 8.224], [6.25, 4.999, 0.243], [8.701, 8.541, 3.82], [1.925, 5.208, 5.93], [1.625, 7.913, 0.697], [8.733, 1.287, 10.618], [0.237, 1.024, 9.53], [10.649, 0.352, 2.062], [10.348, 5.129, 2.027], [8.013, 0.143, 2.168], [4.464, 1.574, 7.713], [1.771, 8.297, 6.321], [1.719, 1.77, 6.729], [4.948, 0.349, 5.348], [5.679, 10.534, 9.229], [6.378, 4.134, 5.969], [6.794, 7.168, 1.831], [4.198, 3.415, 0.49], [5.551, 8.759, 7.229], [7.315, 10.075, 6.097], [9.814, 7.934, 6.058], [2.307, 4.732, 2.596], [9.396, 0.537, 4.406], [6.125, 3.753, 2.387], [4.894, 4.548, 8.822], [10.4, 5.768, 4.569], [9.236, 8.832, 0.571], [1.163, 0.059, 4.666], [8.4, 7.719, 9.029], [7.438, 4.982, 8.757], [9.283, 2.446, 2.443], [4.236, 6.716, 1.9], [5.981, 9.584, 3.27], [1.572, 7.531, 3.712], [3.983, 9.154, 10.732], [2.502, 3.362, 9.162], [3.82, 3.694, 6.114], [8.465, 10.11, 9.072], [5.421, 1.161, 1.661], [0.267, 6.196, 8.033], [2.785, 6.8, 8.649], [10.011, 0.356, 6.937], [6.359, 2.457, 10.549], [3.292, 0.798, 9.963], [3.06, 10.302, 2.949], [3.331, 2.058, 3.938], [10.316, 3.582, 10.659], [1.541, 2.149, 1.251], [8.051, 5.214, 3.672], [6.648, 9.412, 0.492], [3.99, 8.527, 5.192], [0.016, 8.756, 9.283], [9.282, 3.024, 5.335], [8.684, 5.557, 6.623], [9.522, 3.123, 8.084], [1.426, 5.378, 0.213], [7.394, 1.712, 7.603], [5.782, 7.058, 9.665], [9.994, 6.168, 10.392], [4.608, 5.167, 4.277], [6.583, 7.011, 4.779]], "Si": [[6.041, 5.4, 9.515], [4.966, 4.871, 5.866], [5.726, 3.537, 0.839], [10.645, 4.988, 0.474], [4.02, 10.235, 9.543], [9.33, 8.885, 9.794], [9.317, 0.849, 2.854]], "Sn": [[2.182, 6.624, 2.044], [6.144, 5.642, 3.043], [10.589, 1.775, 0.57], [9.801, 4.05, 3.623], [3.639, 7.968, 7.207], [2.231, 9.231, 4.468], [5.961, 0.373, 7.188], [9.183, 1.165, 8.581], [5.243, 7.853, 0.638], [8.032, 3.605, 6.859], [0.613, 6.684, 6.031], [4.745, 0.457, 3.32], [7.899, 8.899, 2.068], [2.597, 3.995, 4.394], [0.011, 1.546, 5.585], [1.945, 1.56, 8.674], [1.155, 7.19, 9.747], [8.627, 6.758, 4.884], [9.171, 5.958, 8.54], [6.894, 0.643, 0.411], [5.964, 8.889, 5.151]]}}, "structure_relaxed_by_dft": {"cubic_cell_side_angstrom": 10.789, "positions_angstrom": {"Mg": [[9.205, 9.759, 5.611], [3.061, 4.848, 7.857], [2.371, 3.67, 0.492], [6.71, 8.68, 8.859], [1.716, 1.062, 2.875], [3.588, 1.729, 5.92], [4.478, 2.665, 9.409]], "O": [[4.533, 6.129, 6.764], [0.763, 2.904, 4.149], [3.23, 9.69, 8.226], [6.214, 4.964, 0.273], [8.687, 8.489, 3.788], [1.953, 5.217, 5.897], [1.585, 7.915, 0.709], [8.691, 1.289, 10.556], [0.246, 1.017, 9.474], [10.606, 0.324, 2.044], [10.336, 5.137, 2.027], [7.97, 0.129, 2.121], [4.416, 1.536, 7.681], [1.776, 8.295, 6.322], [1.71, 1.784, 6.677], [4.946, 0.353, 5.304], [5.653, 10.53, 9.26], [6.348, 4.104, 5.905], [6.763, 7.116, 1.84], [4.168, 3.389, 0.507], [5.539, 8.797, 7.236], [7.303, 10.045, 6.036], [9.78, 7.905, 6.041], [2.281, 4.715, 2.575], [9.355, 0.524, 4.381], [6.106, 3.682, 2.407], [4.855, 4.516, 8.792], [10.368, 5.724, 4.571], [9.221, 8.771, 0.556], [1.163, 0.069, 4.643], [8.382, 7.68, 8.946], [7.398, 4.936, 8.729], [9.246, 2.431, 2.42], [4.176, 6.686, 1.903], [5.948, 9.521, 3.213], [1.53, 7.516, 3.721], [3.951, 9.128, 10.743], [2.47, 3.346, 9.119], [3.803, 3.683, 6.113], [8.401, 10.07, 9.037], [5.411, 1.139, 1.605], [0.278, 6.161, 7.998], [2.792, 6.783, 8.634], [9.976, 0.357, 6.912], [6.328, 2.441, 10.477], [3.266, 0.825, 9.963], [3.058, 10.245, 2.931], [3.335, 2.058, 3.904], [10.254, 3.565, 10.62], [1.522, 2.156, 1.259], [8.025, 5.183, 3.643], [6.635, 9.319, 0.451], [3.99, 8.493, 5.182], [0.036, 8.753, 9.218], [9.221, 3.001, 5.303], [8.618, 5.537, 6.591], [9.494, 3.137, 8.04], [1.417, 5.373, 0.184], [7.348, 1.699, 7.571], [5.742, 7.019, 9.636], [9.924, 6.149, 10.353], [4.574, 5.161, 4.261], [6.563, 6.98, 4.781]], "Si": [[6.007, 5.363, 9.492], [4.943, 4.863, 5.852], [5.701, 3.48, 0.852], [10.593, 4.974, 0.467], [3.989, 10.213, 9.561], [9.299, 8.844, 9.73], [9.266, 0.83, 2.827]], "Sn": [[2.124, 6.606, 2.044], [6.122, 5.583, 3.028], [10.543, 1.751, 0.56], [9.767, 4.031, 3.599], [3.641, 7.953, 7.202], [2.232, 9.201, 4.465], [5.926, 0.334, 7.171], [9.148, 1.175, 8.541], [5.207, 7.806, 0.662], [7.983, 3.584, 6.823], [0.631, 6.674, 6.004], [4.738, 0.465, 3.276], [7.88, 8.843, 2.041], [2.595, 3.987, 4.368], [0.004, 1.55, 5.548], [1.954, 1.535, 8.611], [1.147, 7.176, 9.706], [8.601, 6.725, 4.863], [9.138, 5.896, 8.503], [6.851, 0.597, 0.325], [5.958, 8.862, 5.107]]}}, "run_times": ["melt and quench on the learned potential PET-MAD-S 1.6 (with VASP's single points, to correct its pressure), 6 runs (98 to 100 atoms): 1,893 to 3,497 s each on 16 vCPUs (AMD EPYC, Intel Xeon).", "r²SCAN+rVV10 relaxation in VASP, 6 runs (98 to 100 atoms): 267 to 1,116 s each on 16 vCPUs (AMD EPYC, Intel Xeon).", "r²SCAN response to a field in VASP, 4 runs (98 to 100 atoms): 1,711 to 2,300 s each on 16 vCPUs (AMD EPYC, Intel Xeon).", "r²SCAN+rVV10 force constants in VASP, 4 runs (98 to 100 atoms): 704 to 1,062 s each on 16 vCPUs (AMD EPYC).", "r²SCAN+rVV10 elastic constants in VASP, 6 runs (98 to 100 atoms): 780 to 2,091 s each on 16 vCPUs (AMD EPYC, Intel Xeon).", "HSE06 levels in VASP, 4 runs (98 to 100 atoms): 190 to 316 s each on 16 vCPUs (AMD EPYC).", "r²SCAN optical spectrum in VASP, 4 runs (98 to 100 atoms): 877 to 1,789 s each on 16 vCPUs (AMD EPYC, Intel Xeon)."]}